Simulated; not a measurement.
{"formula": "Cs5FeO4", "space_group": "P2_1/c", "property": "band gap", "method": {"name": "HSE06, without phonons or spin–orbit coupling", "program": "dft", "known_error": "In our tests on 44 magnetic insulators of 3d metals, HSE06 missed the measured gap, mostly an edge of absorption, by 0.7 eV on average, and was usually too wide."}, "notes": ["The least direct gap is taken within one spin.", "Excitations within a partly filled d shell can absorb light far below this gap.", "Coordinates of k are in the reciprocal axes of the conventional cell.", "The remaining notes are on the crystal's structure and ground state.", "r²SCAN+U+rVV10 can choose the wrong magnetic order, or give one to a crystal that really has none."], "caution": "The crystal's structure or ground state is in some doubt; see the notes after the results.", "values": {"band_gap_eV": 2.97, "gap_type": "indirect", "valence_top_at": "zone-boundary point k = (0, 0, 0.5)", "conduction_bottom_at": "Γ", "least_direct_gap_eV": 3.0, "least_direct_gap_at": "Γ", "sizes_of_the_largest_moments_within_atomic_spheres_μB": {"Fe": 3.74, "O": 0.19}}, "structure": {"cell": {"a": 11.309, "b": 12.618, "c": 7.189, "beta": 99.65}, "sites": [["Cs", "4e", 0.0037, 0.1399, 0.4234], ["Cs", "4e", 0.1319, 0.0721, 0.9507], ["Cs", "4e", 0.2667, 0.7014, 0.5033], ["Cs", "4e", 0.3525, 0.175, 0.6766], ["Cs", "4e", 0.4955, 0.5762, 0.2475], ["Fe", "4e", 0.2465, 0.5327, 0.8921], ["O", "4e", 0.1102, 0.5975, 0.7453], ["O", "4e", 0.2299, 0.5358, 0.1517], ["O", "4e", 0.258, 0.1135, 0.3215], ["O", "4e", 0.3901, 0.6065, 0.8586]], "relaxed_in": "r²SCAN+U+rVV10 (U = 2.5 eV on Fe)", "starting_structure": "a calculated one from the Materials Project"}, "ground_state": {"method": "r²SCAN+U+rVV10", "program": "dft", "energy_above_hull_meV_per_atom": 0, "band_gap_eV": 2.13, "magnetic_order": "ferrimagnetic", "kind_of_order_is_decided_in_this_method": false}, "notes_on_the_results": {"notes": ["Both edges belong to the majority spin.", "The remaining notes are on the crystal's structure and ground state.", "The magnetic order is undecided, since the lowest states are too close to rank with confidence.", "The gap depends on the order: in r²SCAN+U+rVV10 and on the same k-points, another state, with opposed spins and no net moment, has a gap that is 0.06 eV wider."]}, "run_times": {"this_property": ["HSE06 single point with band energies (40 atoms, 6 k-points, bands at 7 k-points, spin-polarised): 2.8 min on 32 vCPUs (AMD EPYC)."]}}